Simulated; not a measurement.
{"formula": "NaCr5Se8", "space_group": "C2/m", "property": "band gap and magnetic moments under pressure", "method": {"name": "r²SCAN, from cells of slightly less and more volume with the shape and atoms relaxed, at 0 K", "program": "dft", "known_error": "In our tests of r²SCAN on nine mostly stiff crystals without moments, the gap's dE/d ln V was on average 1.0 eV from the measured one and its dE/dP 7 meV per GPa, though a soft crystal's error per GPa can be many times that, and those tests say nothing of a magnet's slopes."}, "notes": ["The remaining notes are on the crystal's structure and ground state.", "r²SCAN can choose the wrong magnetic order, or give one to a crystal that really has none."], "caution": "The crystal's structure or ground state is in some doubt; see the notes after the results.", "structure": {"cell": {"a": 19.059, "b": 3.664, "c": 8.987, "beta": 106.44}, "sites": [["Na", "2a", 0, 0, 0], ["Cr", "2d", 0, 0.5, 0.5], ["Cr", "4i", 0.1561, 0, 0.4664], ["Cr", "4i", 0.2044, 0, 0.8338], ["Se", "4i", 0.0774, 0, 0.6475], ["Se", "4i", 0.2629, 0, 0.3469], ["Se", "4i", 0.3303, 0, 0.0119], ["Se", "4i", 0.4211, 0, 0.6892]], "relaxed_in": "r²SCAN", "starting_structure": "a calculated one from the Materials Project"}, "values": {"gap_slope_with_pressure_meV_per_GPa": -34.6, "gap_slope_with_log_volume_eV": 1.7, "least_direct_gap_slope_with_log_volume_eV": 1.54, "log_moment_slope_with_log_volume": 0.37, "hydrostatic_bulk_modulus_GPa": 49.1}, "ground_state": {"method": "r²SCAN", "program": "dft", "energy_above_hull_meV_per_atom": 15, "band_gap_eV": 0.51, "magnetic_order": "ferromagnetic"}, "notes_on_the_results": {"notes": ["With 2% less and more volume (steps of 0.02 in ln V), and the shape and atoms relaxed, in the same magnetic order, the pressure changes by +1.03 and −0.94 GPa, which is a bulk modulus of 49.1 GPa. Each 1% of volume changes a by 0.33%, b by 0.23% and c by 0.50%, and the angles too.", "The r²SCAN gap changes by −35 meV when squeezed and by +33 meV when stretched, so dE/d ln V is 1.70 eV and dE/dP is −34.6 meV per GPa.", "The least direct gap changes by −32 meV when squeezed and by +29 meV when stretched, so its dE/d ln V is 1.54 eV and its dE/dP is −31.4 meV per GPa.", "The integral of the spin density's size, which is 1.27 μB per atom, changes by −0.74% when squeezed and by +0.75% when stretched, so d ln m/d ln V is 0.37. The net moment doesn't change.", "The remaining notes are on the crystal's structure and ground state.", "Without a U, the gap in r²SCAN of a compound with moments on an open d shell can be several times too narrow."]}, "run_times": {"this_property": ["r²SCAN relaxation in a fixed cell, 7 runs (14 atoms, 150 k-points, spin-polarised): from 22 s (1 step) to 60 s (5 steps) on 16 vCPUs (AMD EPYC), summing to 5.4 min.", "r²SCAN single point with band energies, 3 runs (14 atoms, 150 k-points, spin-polarised): from 22 s (bands at 48 k-points) to 24 s (bands at 49 k-points) on 16 vCPUs (AMD EPYC), summing to 69 s.", "Together these used 1.7 vCPU-hours."]}}